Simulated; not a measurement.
{"formula": "SrCN2", "space_group": "R-3m", "property": "relaxed structure and ground state", "method": {"name": "r²SCAN+D4", "program": "dft", "in_general": "The crystal is relaxed with density functional theory in a plane-wave PAW code, using r²SCAN+D4, with spin. That is r²SCAN, a meta-GGA functional, with the D4 correction for dispersion forces. DFT starts from a learned potential's guess (PET-MAD or PET-OMat) where that lies near the starting structure, and from the starting structure too where the guess goes far. A few collinear magnetic orders are tried wherever a moment survives, and the relaxation keeps the starting symmetry unless such an order lowers it. All this is at 0 K, for perfectly ordered crystals, without zero-point energy, spin–orbit coupling or a Hubbard U. D4 adds an attraction between pairs of atoms, whose strength goes by their elements, their numbers of neighbours and their estimated charges, and a term for triples. For many elements the pairs' strength can change abruptly with the number of neighbours, which put steps of up to 40 meV per atom in the energies of their measured crystals as we scaled the cells. Such steps turned up with Be, Na, Mg, K, Ca, Cr, Mn, Fe, Co, Ni, Rb, Sr, Tc, Ru, Pd, In, Sn, Cs, Ba, Eu, Re, Os, Tl and Pb, though seldom with some of them. Smaller ones, of up to about 7 meV per atom, also turned up with some of the other elements, most often Mo and W."}, "notes": ["The dispersion term of r²SCAN+D4 can change abruptly with an atom's number of neighbours. As we scaled measured crystals' cells, this put steps of up to 14 meV per atom in the energies of some with Sr. We didn't check this crystal or its elements' references for such a step. One could make its cell and energy wrong."], "values": {"volume_Å3_per_atom": 17.05, "density_g_per_cm3": 3.11, "formation_energy_eV_per_atom": -1.006, "band_gap_eV": 3.57, "least_direct_gap_eV": 4.53, "magnetic_order": "none"}, "structure": {"cell": {"a": 3.957, "c": 15.09}, "sites": [["Sr", "3a", 0, 0, 0], ["C", "3b", 0, 0, 0.5], ["N", "6c", 0, 0, 0.4185]], "relaxed_in": "r²SCAN+D4", "starting_structure": "a measured one from the Crystallography Open Database", "before_relaxation": {"space_group": "R-3m", "cell": {"a": 3.973, "c": 15.028}, "sites": [["Sr", "3a", 0, 0, 0], ["C", "3b", 0, 0, 0.5], ["N", "6c", 0, 0, 0.418]]}}, "measured": ["Measured at an unlisted temperature: a = 3.973 Å and c = 15.028 Å (Liao and Dronskowski, Acta Crystallographica E, 2004; COD 2204347). The relaxed volume is 0.4% smaller. In the measured cell, the relaxed fractional coordinates put every atom within 0.01 Å of its measured place."], "notes_on_the_results": {"notes": ["Relaxed SrCN₂: space group R-3m, 4 atoms in the primitive cell, 17.05 Å³ per atom, 3.11 g/cm³", "Neighbours: Sr has 6 N at 2.62 Å [SrN₆ octahedron, angles 82 to 98°]. C has 2 N at 1.23 Å (180° apart). N has 1 C at 1.23 Å and 3 Sr at 2.62 Å. The shortest Sr–Sr distance is 3.96 Å.", "Formation energy: −1.006 eV per atom, from fcc Sr (space group Fm-3m, ferromagnetic in r²SCAN+D4, unlike the real metal; the moments lower it by about 8 meV per atom), graphite (space group P6_3/mmc) and N₂ molecules.", "Magnetism: no moments survive from a start with parallel spins.", "Band gap (r²SCAN+D4): 3.57 eV, indirect, from the zone-boundary point k = (0, 0, 1.5) to Γ. The least direct gap is 4.53 eV, at a point near k = (0.02, 0, 0.67). Here k is in the reciprocal axes of the conventional cell."]}, "run_times": {"this_calculation": ["r²SCAN+D4 single point, 2 runs (4 atoms): 4 s (196 k-points, spin-polarised) and 7 s (675 k-points) on 4 vCPUs (AMD EPYC).", "r²SCAN+D4 relaxation (4 atoms, 196 k-points, 6 steps): 4 s on 4 vCPUs (AMD EPYC).", "r²SCAN+D4 single point with band energies, 3 runs (4 atoms, 196 k-points): from 3 s (bands at 13 k-points) to 4 s (bands at 99 k-points) on 4 vCPUs (AMD EPYC), summing to 10 s.", "Together these used 1.7 vCPU-minutes."]}}